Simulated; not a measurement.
{"formula": "SrCuZrS3", "space_group": "Cmcm", "property": "electric field gradients and quadrupole couplings", "method": {"name": "r²SCAN", "program": "dft", "known_error": "In our tests on 74 crystals, none a known magnet or with a U, 83 quadrupole couplings lay typically 10% from the measured ones, but small ones can be far off, and in four salts with nearly degenerate d orbitals Fe's Mössbauer splittings were mostly 1.6 to 3 times too large."}, "notes": ["The gradients are for atoms at rest. Vzz is the tensor's principal value of largest size. A coupling is the size of eQVzz/h, for the isotope's tabulated quadrupole moment Q (Stone, IAEA, INDC(NDS)-0833, 2021). A site's number counts its element's sites in the structure's order.", "The gradients are those of the magnetic state, whose order, uneven filling of the orbitals or slight distortion can give a site a gradient or an asymmetry that the structure's symmetry forbids. Where it makes a site's atoms differ, the largest is given. An NQR line leaves out the hyperfine field of that order, which would split it."], "caution": "Some of these results are doubtful; see the notes after them.", "values": {"sites": {"Sr": {"Vzz_1e21_V_per_m2": 1.82, "asymmetry": 0.55, "isotope": "87Sr", "quadrupole_coupling_size_MHz": 13.4, "highest_NQR_line_MHz": 2.18}, "Cu": {"Vzz_1e21_V_per_m2": -0.78, "asymmetry": 0.34, "Vzz_axis": "along a", "isotope": "63Cu", "quadrupole_coupling_size_MHz": 4.17, "highest_NQR_line_MHz": 2.12}, "Zr": {"Vzz_1e21_V_per_m2": -4.23, "asymmetry": 0.52, "isotope": "91Zr", "quadrupole_coupling_size_MHz": 18.0, "highest_NQR_line_MHz": 5.16}, "S1": {"Vzz_1e21_V_per_m2": 3.05, "asymmetry": 0.37, "isotope": "33S", "quadrupole_coupling_size_MHz": 5.11, "highest_NQR_line_MHz": 2.61}, "S2": {"Vzz_1e21_V_per_m2": 4.52, "asymmetry": 0.15, "isotope": "33S", "quadrupole_coupling_size_MHz": 7.59, "highest_NQR_line_MHz": 3.81}}}, "structure": {"cell": {"a": 3.787, "b": 13.066, "c": 9.789}, "sites": [["Sr", "4c", 0, 0.2462, 0.25], ["Cu", "4c", 0, 0.5277, 0.25], ["Zr", "4a", 0, 0, 0], ["S", "4c", 0, 0.9242, 0.25], ["S", "8f", 0, 0.3667, 0.5625]], "relaxed_in": "r²SCAN", "starting_structure": "a calculated one from the Alexandria database"}, "ground_state": {"method": "r²SCAN", "program": "dft", "energy_above_hull_meV_per_atom": 105, "magnetic_order": "ferromagnetic", "kind_of_order_is_decided_in_this_method": false}, "notes_on_the_results": {"notes": ["By Löwdin's projections, Cu's d orbitals hold 9.74 electrons, and dxy + dx²−y² − (dxz + dyz)/2 − dz² is −0.04, with z along the axis of Vzz. These counts move charge from anions to cations, so they compare only between sites with like neighbours, and to about 0.03 electron. A positive imbalance makes Vzz more positive, but uneven p orbitals, which aren't counted, often outweigh it.", "At Sr, Zr, S1 and S2, a coarser mesh of k-points may change the gradient by up to a quarter, or by 0.04 × 10²¹ V/m² where it is small.", "The remaining notes are on the crystal's structure and ground state.", "The magnetic order is undecided, since the lowest states are too close to rank with confidence. DFT often gives a metal weak moments that the real one lacks, so this one's may not be real."]}, "run_times": {"this_property": ["r²SCAN single point with electric field gradients, 2 runs (12 atoms, spin-polarised): 20 s (432 k-points) and 1.7 min (864 k-points) on 16 vCPUs.", "r²SCAN single point (12 atoms, 640 k-points, spin-polarised): 98 s on 16 vCPUs (Intel Xeon).", "Together these used 58 vCPU-minutes."]}}